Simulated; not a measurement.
{"formula": "K3BaAc2O6", "space_group": "C2/m", "property": "electric field gradients and quadrupole couplings", "method": {"name": "r²SCAN", "program": "dft", "known_error": "In our tests on 74 crystals, none a known magnet or with a U, 83 quadrupole couplings lay typically 10% from the measured ones, but small ones can be far off, and in four salts with nearly degenerate d orbitals Fe's Mössbauer splittings were mostly 1.6 to 3 times too large."}, "notes": ["The gradients are for atoms at rest. Vzz is the tensor's principal value of largest size. A coupling is the size of eQVzz/h, for the isotope's tabulated quadrupole moment Q (Stone, IAEA, INDC(NDS)-0833, 2021). A site's number counts its element's sites in the structure's order.", "We haven't compared a gradient at Ac with measurement, so the known error doesn't cover it.", "The gradients are those of the magnetic state, whose order, uneven filling of the orbitals or slight distortion can give a site a gradient or an asymmetry that the structure's symmetry forbids. Where it makes a site's atoms differ, the largest is given. An NQR line leaves out the hyperfine field of that order, which would split it.", "The values leave out spin–orbit coupling.", "The remaining notes are on the crystal's structure and ground state.", "r²SCAN can give a metal moments that are too large, or that the real one lacks, and can choose the wrong order."], "caution": "Some of these results are doubtful; see the notes after them.", "values": {"sites": {"K1": {"Vzz_1e21_V_per_m2": -2.36, "asymmetry": 0.38, "Vzz_axis": "at 13° to its shortest bond (to O)", "isotope": "39K", "quadrupole_coupling_size_MHz": 3.43, "highest_NQR_line_MHz": 1.76}, "K2": {"Vzz_1e21_V_per_m2": -1.41, "asymmetry": 0.87, "Vzz_axis": "at 42° to its shortest bond (to O)", "isotope": "39K", "quadrupole_coupling_size_MHz": 2.05, "highest_NQR_line_MHz": 1.15}, "Ba": {"Vzz_1e21_V_per_m2": 14.9, "asymmetry": 0.24, "isotope": "137Ba", "quadrupole_coupling_size_MHz": 85.0, "highest_NQR_line_MHz": 42.9}, "Ac": {"Vzz_1e21_V_per_m2": 44.7, "asymmetry": 0.16}, "O1": {"Vzz_1e21_V_per_m2": 0.78, "asymmetry": 0.75, "isotope": "17O", "quadrupole_coupling_size_MHz": 0.481, "highest_NQR_line_MHz": 0.133}, "O2": {"Vzz_1e21_V_per_m2": 4.5, "asymmetry": 0.12, "isotope": "17O", "quadrupole_coupling_size_MHz": 2.79, "highest_NQR_line_MHz": 0.833}}}, "structure": {"cell": {"a": 6.64, "b": 11.705, "c": 6.623, "beta": 108.57}, "sites": [["K", "2a", 0, 0, 0], ["K", "4g", 0, 0.3358, 0], ["Ba", "2d", 0, 0.5, 0.5], ["Ac", "4h", 0, 0.1646, 0.5], ["O", "4i", 0.2146, 0, 0.7049], ["O", "8j", 0.2515, 0.3235, 0.7055]], "relaxed_in": "r²SCAN", "starting_structure": "a calculated one from the Alexandria database"}, "ground_state": {"method": "r²SCAN", "program": "dft", "energy_above_hull_meV_per_atom": 49, "magnetic_order": "ferromagnetic", "kind_of_order_is_decided_in_this_method": false}, "notes_on_the_results": {"notes": ["At Ba, Ac, O1 and O2, a coarser mesh of k-points may change the gradient by up to a quarter, or by 0.04 × 10²¹ V/m² where it is small.", "Where the asymmetry is near 1, Vzz's sign and axis say little.", "The remaining notes are on the crystal's structure and ground state.", "The magnetic order is undecided, since the lowest states are too close to rank with confidence.", "The ground state's Fermi level lies about 0.3 eV below a gap of about 3.7 eV, with 1 hole between them for every 12 atoms. The crystal's carriers and moments are those of holes in its anions' p bands. A functional without exact exchange spreads such holes too far, and so can a hybrid on the same symmetric structure. A real crystal would probably trap them, on single anions or in bonds between two, and not be a magnetic metal."]}, "run_times": {"this_property": ["r²SCAN single point with electric field gradients, 2 runs (12 atoms, spin-polarised): 76 s (420 k-points) and 2.5 min (900 k-points) on 16 vCPUs (Intel Xeon)."]}}